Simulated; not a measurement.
{"title": "Selective deposition: Ru(tmm)(CO)₃ [tricarbonyl(trimethylenemethane)ruthenium] on a layer of the inhibitor AcOH [acetic acid] on amorphous HfO₂ with 6.7 OH per nm²", "layer": {"each_molecule_binds_by": "AcOH + OH* → C₂H₃O₂* + H₂O", "note": "The layer is taken as given here, whether or not it would form and last at a process's temperature."}, "notation": "A star marks what is bound to the surface, and an inhibitor's group is written as its formula in square brackets.", "series": [{"series": "Selective deposition: Ru(tmm)(CO)₃ [tricarbonyl(trimethylenemethane)ruthenium] on a layer of AcOH [acetic acid] on each surface", "what_changes": "the surface"}, {"series": "Selective deposition: each precursor on a layer of AcOH [acetic acid] on amorphous HfO₂ with 6.7 OH per nm²", "what_changes": "the precursor"}, {"series": "Selective deposition: Ru(tmm)(CO)₃ [tricarbonyl(trimethylenemethane)ruthenium] on a layer of each inhibitor on amorphous HfO₂ with 6.7 OH per nm²", "what_changes": "the inhibitor"}], "method": {"slab": "The slab was cut from a glass that the learned potential PET-MAD-S 1.6 quenched from the melt, and that r²SCAN+rVV10 relaxed to zero stress. Its lower part is held, and carries three split water molecules. That potential placed the water, and annealed the slab, and r²SCAN+rVV10 then chose among several forms. Learned potentials proposed the layer's packing. For this record DFT relaxed all but the 49 held atoms of the slab's 145 (Hf₂₈C₁₆H₃₀O₇₁), in a periodic cell of 11.05 by 10.82 Å at 92° (1.19 nm²) that is 32.5 Å high. Those atoms and that height are the full layer's.", "dft": "Plane-wave PAW DFT, with a cutoff of 540 eV (around which the plane waves fade out), the Γ point alone, Gaussian smearing of 0.01 eV and a dipole correction. Each gas is one molecule in a box, at the same cutoff. Structures were converged on r²SCAN+rVV10's own forces, to 0.05 eV/Å, or at worst 0.1, unless a doubt says otherwise, by our optimiser, in which a learned potential only chooses the next point. Each energy is then a single point with a search for lower electronic states, magnetic ones included. The values in HSE06-D3(BJ), optB88-vdW, rev-vdW-DF2 and ωB97M-V are such single points on r²SCAN+rVV10's structures, and not those methods' own minima or saddles. The values on a finer k-mesh are single points on the same structures.", "search": "The structures were proposed by the potential PET-MAD (PET-MAD-S 1.6, learned from r²SCAN without spin), with D3(BJ) added. For binding, the whole precursor was dropped on the layer from up to 32 starts, and the lowest were briefly annealed with the layer. A reaction's own start counts as bound too, unless the potential's way in to it has a hump that would hinder it. A lower start behind such a hump is noted, or listed as a reaction if it binds by over 1.8 eV. Each search's energies count from the lowest, in DFT, of a few forms of the layer alone, among them any lower one that it had itself made. These reactions were searched, unless a note says otherwise: the sort that is fastest on the clean face and up to two others, at the roomiest places that the layer leaves, and the likeliest of a few sorts of attack on the inhibitor. For each, the precursor was lowered into the layer from up to 32 starts, held with its bonds half made, and annealed. The lowest structures were climbed to saddles, or scanned along those bonds. Where the top was low, the precursor was also drawn back out by stages, to look for a higher point on its way in. DFT then converged the best path's top and its products, but didn't follow the path between them. A saddle has a negative curvature in DFT along the reacting bonds, and may have soft unstable motions besides. Where none was reached, the top is a structure that springs held, without the springs' energy, which can lie above or below the true saddle. Where the way in has a top too, the values are for the one whose free energy at 500 K is estimated to be higher, and each rate takes whichever is higher by its own method and temperature. A second learned potential also annealed some of the best structures, and its structure is used where DFT found that clearly lower. A lower pose or path, or another reaction altogether, may exist.", "warnings": "The optimiser's points go through the program's interface for dynamics, which can warn of a trajectory's energy whenever the search jumps to an unrelated structure. A real change of electronic state at a given structure shows against its single point, and is then listed as a doubt.", "states": "All of these are r²SCAN+rVV10's, unless a key names another method. An atom's number is its place in the cell, and a bonded neighbour is any atom within about 1.3 times the sum of the covalent radii, which at a saddle can be a mere contact. Energies count from the surface before the step, with any arriving gas far away. A slab's gap and edges are those of the whole thin slab at its k-points, surface states and underside included, so they aren't the material's own. The dipole is the whole cell's, and is positive where its positive end is on top. The room above a site is the mean distance to the inhibitors' nearest heavy atom from points 1.5, 3 and 4.5 Å above it, each counted up to 6 Å. Positions are those of the precursor and the atoms that hold it, with the vacuum along +z.", "rates": "Rates are by transition-state theory, from each named method's energies on r²SCAN+rVV10's structures, with a value for each temperature. The spread is the range of the methods' logarithms. rev-vdW-DF2 and optB88-vdW are close kin, so their agreement shows little. Gases are ideal, with their translation, rigid rotation, symmetry number and spin. Estimated vibrations come from a rule of ours, which turns a gas's rigid motions into soft vibrations and is fitted to calculated ones, so their prefactors are only typical ones. On 919 calculated states, most of them outside that fit, it misses the free energy's thermal part by 12% on average (about 13-fold in a rate at 280 °C), and by far more with bulky ligands, so it's shifted to match a like calculated state where there is one. For a bulky precursor that is bonded or reacting on an insulator's layer, that shift instead comes from fits of ours to how tightly its structure is held, made on about 4,000 calculated states. With each face left out in turn, they miss those states' thermal part by 5% on average (about threefold in a rate at 250 °C). They're less sure in the most crowded states, and at a top that is no saddle. Every site is taken to cover 0.2 nm², to match the calculated one, to ignore its neighbours and to trap each molecule that strikes it while it's empty. Desorption follows from that by detailed balance. “At once” marks a constant over kT/h, about 10¹³ s⁻¹, where this theory fails and no spread is given. A reaction's rate is how fast an unreacted site is converted for good, if that were its only reaction. A product can fall back until its by-product leaves, or until a further step uses it up, which is assumed to take a second. Only the time that a site spends unreacted is counted, so a rate can exceed that step's. The rate includes the wait for a molecule, so it can't exceed the collisions, and methods that all reach that limit may still differ on the barrier. Tunnelling, other conformers and a weakly bound molecule's free gliding are left out, so the spread isn't the whole error. These are single steps on an ideal face, and not rates of growth."}, "known_errors": ["This method's transition states missed our check against measurements: r²SCAN+rVV10 put 18 of 19, mostly of small molecules on silicon and metals, lower against the gas than experiments do, and was off by 0.38 eV on average (76% of their mean size, or 3.7 decades in a rate at 250 °C), and rev-vdW-DF2 by 0.30 eV (59%). A second check judged r²SCAN+rVV10's mean errors by pass marks that we fixed beforehand. Its measurements are mostly of small molecules, and its desorptions mostly of weakly bound ones, near 200 K. The 55 free-energy barriers to desorption from metals were 22% off, mostly too high, which passes, but is no better than guessing one value for all (rev-vdW-DF2 was 30% off, mostly too low, and misses). Without Au and Ag r²SCAN+rVV10's error is 32%, which would miss. The 31 on bare oxides and graphite were 18% off, which passes (rev-vdW-DF2 was 29% off, and misses). The 20 prefactors of desorption were 1.5 decades off, mostly too high, which only just passes, but is no better than guessing one value for all. The 16 free-energy barriers to a first reaction on metals were 26% off, mostly too low, which misses (rev-vdW-DF2 was 26% off, mostly too low, and misses). The 14 free-energy barriers to a layer's decomposition on metals were 51% off, mostly too high, which misses, and is no better than guessing one value for all (rev-vdW-DF2 was 50% off, and misses). The worst was four times too high, in a perfect layer that left its fragments no free site, and 3 more layers gave no value. The 10 chances that a precursor reacts at a collision were 4.2 decades off, too high in 8, which misses, and is no better than guessing one value for all (rev-vdW-DF2 was 4.0 decades off, too high in 8, and misses). About half of those references are our estimates from the dose that saturates a face, whereas the calculation is for its best site. The 12 chances that H₂ or CH₄ reacts at a collision with a metal were 1.6 decades off, too high in 12, which passes (rev-vdW-DF2 was 1.0 decades off, too high in 10, and passes). The 43 full layers' densities were 27% off, which misses. On metals the outcome was right for 42 of 43 molecules that react on heating, and 18 of 27 that leave whole, which misses. Another 5 of its slowest cases hadn't ended. No rate was checked for a precursor of Mo, Ru or Hf, on a native oxide, or for any precursor on a layer.", "The layer is one packing in a small periodic cell, on an ideal slab, and a missing molecule repeats in every cell. A real layer has a range of gaps, and boundaries and dirt, and can spread aside to make room. A co-reactant can also change it, as by hydrolysing a silane's remaining ligands. So these numbers don't say whether a real film grows. No barrier in a layer has been checked against a measurement.", "Forty cases on layers were searched again, from another seed and with twice the effort. In r²SCAN+rVV10, 76 bound states moved by 0.06 eV on average (5% of the binding), and three were lower by 0.2 to 0.9 eV. 126 reactions' tops moved by 0.15 eV (13% of their mean distance from the gas's level): 12 were lower by 0.2 to 1.3 eV, and 14 higher by 0.2 to 1.0. So the fastest rate at 250 °C moved over a hundredfold on 17 of 75 faces. Both searches share their potentials and their rules for sites, and can miss the same path.", "Outside the rates, energies are electronic ones, extrapolated to no smearing, with no zero-point, thermal or entropy terms and no spin–orbit coupling. They hold for this slab and coverage, and the slab's size wasn't varied for this case.", "These are calculated steps on ideal slabs, and no forecast of whether or where a film grows, even where the methods agree. A rule that we built on such steps called 22 of 50 published cases of selective deposition rightly (44%), where always saying “no selectivity” gets 25."], "doubts": ["This is one patch of 1.2 nm² of one glass, whose sites differ from each other and from other patches'."], "on_the_full_layer": {"the_layer_alone": {"room_above_the_roomiest_site_Å": 2.4, "gap_eV": {"r²SCAN+rVV10": 3.91, "HSE06-D3(BJ)": 5.05}, "band_edges_from_the_vacuum_eV": {"r²SCAN+rVV10": {"highest_filled": -5.44, "lowest_empty": -1.53}, "HSE06-D3(BJ)": {"highest_filled": -6.12, "lowest_empty": -1.07}}, "dipole_e_Å": 0.71}, "binding": {"value": {"quantity": "adsorption energy of the whole precursor, which is negative where it binds", "eV": {"r²SCAN+rVV10": -0.64, "HSE06-D3(BJ)": -0.65, "optB88-vdW": -0.82, "rev-vdW-DF2": -0.57, "ωB97M-V": -0.69, "r²SCAN+rVV10 on a finer k-mesh": -0.64}, "agreement": "The slab's 5 methods with dispersion agree on the sign, and span 0.25 eV, or 39% of r²SCAN+rVV10's value."}, "held_by": "no bond or hydrogen bond, going by distances", "shortest_distances_Å": {"its H to an inhibitor's O": 2.41}, "height_of_its_Ru_above_the_undisturbed_layer's_highest_heavy_atom_Å": 1.5, "bader_charge_of_the_bound_molecule_e": -0.01}, "reactions": [{"sort": "loss of its CO to the gas", "equation": "Ru(tmm)(CO)₃ → Ru(tmm)(CO)₂* + CO"}, {"sort": "an attack at a lone pair of the inhibitor's O", "equation": "[C₂H₃O₂]* + Ru(tmm)(CO)₃ → [C₂H₃O₂]Ru(tmm)(CO)₂* + CO", "outcome": "DFT converged a saddle. On the way in between the inhibitors, the potential found no hump that lay above both its own top of the reaction and a level 1.1 eV under the gas.", "doubts": ["Some of these results are doubtful; see the notes after them."], "values": [{"quantity": "energy of the saddle, from the layer and the gas apart", "eV": {"r²SCAN+rVV10": 1.29, "HSE06-D3(BJ)": 1.32, "optB88-vdW": 1.08, "rev-vdW-DF2": 1.34, "ωB97M-V": 1.19, "r²SCAN+rVV10 on a finer k-mesh": 1.29}, "agreement": "The slab's 5 methods with dispersion agree on the sign, and span 0.26 eV, or 20% of r²SCAN+rVV10's value."}, {"quantity": "barrier, from the bound precursor to the saddle", "eV": {"r²SCAN+rVV10": 1.93, "HSE06-D3(BJ)": 1.97, "optB88-vdW": 1.91, "rev-vdW-DF2": 1.9, "ωB97M-V": 1.89, "r²SCAN+rVV10 on a finer k-mesh": 1.92}, "agreement": "The slab's 5 methods with dispersion span 0.08 eV, or 4% of r²SCAN+rVV10's value."}, {"quantity": "reaction energy with all the products on the surface, from the layer and the gas apart", "eV": {"r²SCAN+rVV10": 0.59, "HSE06-D3(BJ)": 0.53, "optB88-vdW": 0.38, "rev-vdW-DF2": 0.65, "ωB97M-V": 0.33, "r²SCAN+rVV10 on a finer k-mesh": 0.59}, "agreement": "The slab's 5 methods with dispersion agree on the sign, and span 0.32 eV, or 54% of r²SCAN+rVV10's value."}, {"quantity": "reaction energy with its last product in the gas, from the layer and the gas apart", "eV": {"r²SCAN+rVV10": 0.83, "HSE06-D3(BJ)": 0.76, "optB88-vdW": 0.66, "rev-vdW-DF2": 0.86, "ωB97M-V": 0.59, "r²SCAN+rVV10 on a finer k-mesh": 0.83}, "agreement": "The slab's 5 methods with dispersion agree on the sign, and span 0.27 eV, or 33% of r²SCAN+rVV10's value."}], "states": [{"state": "the reaction's top", "energy_eV": 1.29, "lengths_Å": {"Ru146–O142": 2.63, "Ru146–C157": 2.62}, "height_of_its_Ru_above_the_undisturbed_layer's_highest_heavy_atom_Å": 2.0, "bonded_neighbours_Å": {"O142": "C140 1.23", "Ru146": "C161 1.87, C159 1.88, C148 2.08, C150 2.14, C149 2.26, C147 2.30", "C157": "O158 1.14"}, "bader_charges_e": {"O142": -1.24, "Ru146": 0.92, "C157": 1.13}, "gap_eV": {"r²SCAN+rVV10": 2.67, "HSE06-D3(BJ)": 3.62}, "dipole_e_Å": 0.15}, {"state": "the products on the surface", "energy_eV": 0.59, "lengths_Å": {"Ru146–O142": 2.18, "Ru146–C157": 4.82}, "height_of_its_Ru_above_the_undisturbed_layer's_highest_heavy_atom_Å": 1.1, "bonded_neighbours_Å": {"O142": "C140 1.24, Ru146 2.18", "Ru146": "C161 1.87, C159 1.88, C148 2.07, C150 2.17, C149 2.25, C147 2.26, O142 2.18", "C157": "O158 1.13"}, "bader_charges_e": {"O142": -1.23, "Ru146": 0.96, "C157": 1.21}, "gap_eV": {"r²SCAN+rVV10": 3.05, "HSE06-D3(BJ)": 4.09}, "dipole_e_Å": 0.23}, {"state": "the surface without what leaves", "energy_eV": 0.83, "lengths_Å": {"Ru146–O142": 2.19}, "height_of_its_Ru_above_the_undisturbed_layer's_highest_heavy_atom_Å": 1.4, "bonded_neighbours_Å": {"O142": "C140 1.24, Ru146 2.19", "Ru146": "C159 1.87, C161 1.88, C148 2.07, C150 2.17, C149 2.25, C147 2.26, O142 2.19"}, "bader_charges_e": {"O142": -1.22, "Ru146": 0.95}, "gap_eV": {"r²SCAN+rVV10": 2.73, "HSE06-D3(BJ)": 3.73}, "dipole_e_Å": -0.14}], "notes_on_the_results": {"doubts": ["Its saddle wasn't followed down to the reactants and the products."]}}], "not_searched": ["The layer leaves no site for addition of the face's O–H to its tmm ligand and its Ru."], "rates": {"celsius": [150, 250, 350], "gas_pressure_Pa": 10, "log10_collisions_with_a_site_per_second": [4.2, 4.2, 4.1], "the_whole_molecule": {"vibrations": "estimated", "entropy_of_adsorption_J_per_mol_K_at_250_C_and_1_bar": -184, "desorption": {"log10_prefactor_per_second_at_250_C": 17.6, "arrhenius_activation_energy_eV_at_250_C": {"r²SCAN+rVV10": 0.53, "optB88-vdW": 0.71, "HSE06-D3(BJ)": 0.53, "ωB97M-V": 0.58}, "log10_rate_constant_per_second": {"r²SCAN+rVV10": [11.3, 12.5, "at once"], "rev-vdW-DF2": [12.1, "at once", "at once"], "optB88-vdW": [9.1, 10.7, 11.8], "HSE06-D3(BJ)": [11.2, 12.4, "at once"], "ωB97M-V": [10.6, 12.0, 12.8], "spread": [3.0, null, null]}}, "log10_share_of_sites_taken_if_it_did_not_react": {"r²SCAN+rVV10": [-7.0, -8.3, -9.1], "rev-vdW-DF2": [-7.9, -9.0, -9.7], "optB88-vdW": [-4.9, -6.6, -7.7], "HSE06-D3(BJ)": [-7.0, -8.2, -9.1], "ωB97M-V": [-6.4, -7.8, -8.7], "spread": [3.0, 2.4, 2.0]}}, "reactions": [{"equation": "Ru(tmm)(CO)₃ → Ru(tmm)(CO)₂* + CO"}, {"equation": "[C₂H₃O₂]* + Ru(tmm)(CO)₃ → [C₂H₃O₂]Ru(tmm)(CO)₂* + CO, where the inhibitor's group is in square brackets", "vibrations": "estimated", "over_its_transition_state_from_the_bound_molecule": {"log10_prefactor_per_second_at_250_C": 13.4, "arrhenius_activation_energy_eV_at_250_C": {"r²SCAN+rVV10": 1.9, "rev-vdW-DF2": 1.88, "optB88-vdW": 1.88, "HSE06-D3(BJ)": 1.94, "ωB97M-V": 1.86}, "log10_rate_constant_per_second": {"r²SCAN+rVV10": [-9.3, -4.9, -2.0], "rev-vdW-DF2": [-9.0, -4.7, -1.8], "optB88-vdW": [-9.0, -4.7, -1.8], "HSE06-D3(BJ)": [-9.8, -5.4, -2.3], "ωB97M-V": [-8.8, -4.6, -1.7], "spread": [1.0, 0.8, 0.6]}}, "log10_reverse_rate_constant_per_second": {"r²SCAN+rVV10": [3.9, 5.5, 6.5], "rev-vdW-DF2": [4.1, 5.6, 6.7], "optB88-vdW": [3.8, 5.4, 6.4], "HSE06-D3(BJ)": [2.7, 4.5, 5.7], "ωB97M-V": [1.9, 3.8, 5.2], "spread": [2.2, 1.8, 1.5]}, "desorption_of_its_by_product": {"log10_rate_constant_per_second": {"r²SCAN+rVV10": ["at once", "at once", "at once"], "rev-vdW-DF2": ["at once", "at once", "at once"], "optB88-vdW": [12.7, "at once", "at once"], "HSE06-D3(BJ)": ["at once", "at once", "at once"], "ωB97M-V": [12.9, "at once", "at once"]}}, "log10_chance_that_a_colliding_molecule_reacts_before_it_leaves": {"r²SCAN+rVV10": [-20.5, -17.4, -15.3], "rev-vdW-DF2": [-21.1, -17.9, -15.7], "optB88-vdW": [-18.1, -15.5, -13.6], "HSE06-D3(BJ)": [-20.9, -17.8, -15.6], "ωB97M-V": [-19.4, -16.5, -14.5], "spread": [3.0, 2.4, 2.1]}, "log10_rate_per_site_per_second_if_it_were_the_only_reaction": {"r²SCAN+rVV10": [-16.3, -13.3, -11.1], "rev-vdW-DF2": [-16.9, -13.7, -11.5], "optB88-vdW": [-13.9, -11.3, -9.5], "HSE06-D3(BJ)": [-16.7, -13.6, -11.4], "ωB97M-V": [-15.2, -12.4, -10.4], "spread": [3.0, 2.4, 2.0]}}]}}, "on_the_layer_with_one_molecule_missing": {"the_layer_alone": {"room_above_the_roomiest_site_Å": 2.8, "gap_eV": {"r²SCAN+rVV10": 3.95, "HSE06-D3(BJ)": 5.08}, "band_edges_from_the_vacuum_eV": {"r²SCAN+rVV10": {"highest_filled": -5.09, "lowest_empty": -1.15}, "HSE06-D3(BJ)": {"highest_filled": -5.76, "lowest_empty": -0.68}}, "dipole_e_Å": 0.92}, "binding": {"value": {"quantity": "adsorption energy of the whole precursor, which is negative where it binds", "eV": {"r²SCAN+rVV10": -0.52, "HSE06-D3(BJ)": -0.56, "optB88-vdW": -0.69, "rev-vdW-DF2": -0.47, "ωB97M-V": -0.56, "r²SCAN+rVV10 on a finer k-mesh": -0.52}, "agreement": "The slab's 5 methods with dispersion agree on the sign, and span 0.22 eV, or 42% of r²SCAN+rVV10's value."}, "held_by": "no bond or hydrogen bond, going by distances", "shortest_distances_Å": {"its H to an inhibitor's O": 2.38}, "height_of_its_Ru_above_the_undisturbed_layer's_highest_heavy_atom_Å": 2.1, "bader_charge_of_the_bound_molecule_e": 0.0}, "reactions": [{"sort": "loss of its CO to the gas", "equation": "Ru(tmm)(CO)₃ → Ru(tmm)(CO)₂* + CO"}, {"sort": "addition of the face's O–H to its tmm ligand and its Ru", "equation": "O–H* + Ru(tmm)(CO)₃ → O–Ru(CO)₃(tmm·H)*"}, {"sort": "an attack at a lone pair of the inhibitor's O", "equation": "[C₂H₃O₂]* + Ru(tmm)(CO)₃ → [C₂H₃O₂]Ru(tmm)(CO)₂* + CO", "outcome": "DFT converged a saddle. On the way in between the inhibitors, the potential found no hump that lay above both its own top of the reaction and a level 1.1 eV under the gas.", "doubts": ["Some of these results are doubtful; see the notes after them."], "values": [{"quantity": "energy of the saddle, from the layer and the gas apart", "eV": {"r²SCAN+rVV10": 1.27, "HSE06-D3(BJ)": 1.2, "optB88-vdW": 1.01, "rev-vdW-DF2": 1.32, "ωB97M-V": 1.07, "r²SCAN+rVV10 on a finer k-mesh": 1.27}, "agreement": "The slab's 5 methods with dispersion agree on the sign, and span 0.31 eV, or 24% of r²SCAN+rVV10's value."}, {"quantity": "barrier, from the bound precursor to the saddle", "eV": {"r²SCAN+rVV10": 1.79, "HSE06-D3(BJ)": 1.76, "optB88-vdW": 1.71, "rev-vdW-DF2": 1.79, "ωB97M-V": 1.63, "r²SCAN+rVV10 on a finer k-mesh": 1.79}, "agreement": "The slab's 5 methods with dispersion span 0.16 eV, or 9% of r²SCAN+rVV10's value."}, {"quantity": "reaction energy with all the products on the surface, from the layer and the gas apart", "eV": {"r²SCAN+rVV10": 0.58, "HSE06-D3(BJ)": 0.49, "optB88-vdW": 0.32, "rev-vdW-DF2": 0.65, "ωB97M-V": 0.3, "r²SCAN+rVV10 on a finer k-mesh": 0.59}, "agreement": "The slab's 5 methods with dispersion agree on the sign, and span 0.35 eV, or 60% of r²SCAN+rVV10's value."}, {"quantity": "reaction energy with its last product in the gas, from the layer and the gas apart", "eV": {"r²SCAN+rVV10": 0.77, "HSE06-D3(BJ)": 0.69, "optB88-vdW": 0.57, "rev-vdW-DF2": 0.81, "ωB97M-V": 0.51, "r²SCAN+rVV10 on a finer k-mesh": 0.77}, "agreement": "The slab's 5 methods with dispersion agree on the sign, and span 0.30 eV, or 39% of r²SCAN+rVV10's value."}], "states": [{"state": "the reaction's top", "energy_eV": 1.27, "lengths_Å": {"Ru141–O137": 2.74, "Ru141–C152": 2.73}, "height_of_its_Ru_above_the_undisturbed_layer's_highest_heavy_atom_Å": 1.3, "other_changes_among_the_surface's_own_bonds": "Hf80–O130 parted", "bonded_neighbours_Å": {"O137": "C135 1.23", "Ru141": "C154 1.87, C156 1.88, C143 2.07, C145 2.13, C142 2.26, C144 2.31", "C152": "O153 1.13"}, "bader_charges_e": {"O137": -1.24, "Ru141": 0.9, "C152": 1.17}, "gap_eV": {"r²SCAN+rVV10": 2.89, "HSE06-D3(BJ)": 3.83}, "dipole_e_Å": 0.41}, {"state": "the products on the surface", "energy_eV": 0.58, "lengths_Å": {"Ru141–O137": 2.19, "Ru141–C152": 4.95}, "height_of_its_Ru_above_the_undisturbed_layer's_highest_heavy_atom_Å": 1.0, "other_changes_among_the_surface's_own_bonds": "Hf80–O130 parted", "bonded_neighbours_Å": {"O137": "C135 1.24, Ru141 2.19", "Ru141": "C156 1.87, C154 1.87, C143 2.07, C145 2.17, C144 2.25, C142 2.26, O137 2.19", "C152": "O153 1.13"}, "bader_charges_e": {"O137": -1.23, "Ru141": 0.96, "C152": 1.21}, "gap_eV": {"r²SCAN+rVV10": 3.38, "HSE06-D3(BJ)": 4.39}, "dipole_e_Å": 0.23}, {"state": "the surface without what leaves", "energy_eV": 0.77, "lengths_Å": {"Ru141–O137": 2.19}, "height_of_its_Ru_above_the_undisturbed_layer's_highest_heavy_atom_Å": 1.0, "other_changes_among_the_surface's_own_bonds": "Hf80–O130 parted", "bonded_neighbours_Å": {"O137": "C135 1.24, Ru141 2.19", "Ru141": "C156 1.87, C154 1.88, C143 2.07, C145 2.17, C144 2.25, C142 2.25, O137 2.19"}, "bader_charges_e": {"O137": -1.23, "Ru141": 0.96}, "gap_eV": {"r²SCAN+rVV10": 3.38, "HSE06-D3(BJ)": 4.39}, "dipole_e_Å": 0.24}], "positions_Å": {"the reaction's top": "C135 5.41 3.80 20.05; O137 6.52 3.77 20.58; Ru141 7.68 1.76 22.04; C142 6.48 2.38 23.85; C143 7.72 1.72 24.11; C144 8.92 2.44 23.87; C145 7.75 0.36 23.65; H146 5.56 1.83 23.98; H147 6.42 3.46 23.97; H148 9.86 1.92 23.96; H149 8.94 3.50 24.05; H150 8.69 -0.19 23.72; H151 6.86 -0.25 23.74; C152 8.87 4.15 21.48; O153 8.96 5.18 21.95; C154 6.27 0.86 21.19; O155 5.41 0.18 20.85; C156 9.05 0.97 21.02; O157 9.89 0.37 20.51"}, "notes_on_the_results": {"doubts": ["Its saddle wasn't followed down to the reactants and the products."]}}], "rates": {"celsius": [150, 250, 350], "gas_pressure_Pa": 10, "log10_collisions_with_a_site_per_second": [4.2, 4.2, 4.1], "the_whole_molecule": {"vibrations": "estimated", "entropy_of_adsorption_J_per_mol_K_at_250_C_and_1_bar": -184, "desorption": {"log10_rate_constant_per_second": {"r²SCAN+rVV10": [12.7, "at once", "at once"], "rev-vdW-DF2": ["at once", "at once", "at once"], "optB88-vdW": [10.6, 12.0, 12.8], "HSE06-D3(BJ)": [12.3, "at once", "at once"], "ωB97M-V": [12.2, "at once", "at once"]}}, "log10_share_of_sites_taken_if_it_did_not_react": {"r²SCAN+rVV10": [-8.5, -9.5, -10.1], "rev-vdW-DF2": [-9.0, -9.9, -10.5], "optB88-vdW": [-6.4, -7.8, -8.7], "HSE06-D3(BJ)": [-8.0, -9.1, -9.8], "ωB97M-V": [-8.0, -9.1, -9.8], "spread": [2.6, 2.1, 1.8]}}, "reactions": [{"equation": "Ru(tmm)(CO)₃ → Ru(tmm)(CO)₂* + CO"}, {"equation": "O–H* + Ru(tmm)(CO)₃ → O–Ru(CO)₃(tmm·H)*"}, {"equation": "[C₂H₃O₂]* + Ru(tmm)(CO)₃ → [C₂H₃O₂]Ru(tmm)(CO)₂* + CO, where the inhibitor's group is in square brackets", "vibrations": "estimated", "over_its_transition_state_from_the_bound_molecule": {"log10_prefactor_per_second_at_250_C": 13.4, "arrhenius_activation_energy_eV_at_250_C": {"r²SCAN+rVV10": 1.76, "rev-vdW-DF2": 1.76, "optB88-vdW": 1.68, "HSE06-D3(BJ)": 1.73, "ωB97M-V": 1.61}, "log10_rate_constant_per_second": {"r²SCAN+rVV10": [-7.6, -3.6, -0.9], "rev-vdW-DF2": [-7.6, -3.6, -0.9], "optB88-vdW": [-6.6, -2.8, -0.2], "HSE06-D3(BJ)": [-7.2, -3.3, -0.6], "ωB97M-V": [-5.7, -2.1, 0.4], "spread": [1.9, 1.5, 1.3]}}, "log10_reverse_rate_constant_per_second": {"r²SCAN+rVV10": [4.1, 5.6, 6.6], "rev-vdW-DF2": [4.3, 5.8, 6.8], "optB88-vdW": [4.0, 5.5, 6.6], "HSE06-D3(BJ)": [3.7, 5.3, 6.4], "ωB97M-V": [3.1, 4.8, 6.0], "spread": [1.2, 1.0, 0.8]}, "desorption_of_its_by_product": "at once", "log10_chance_that_a_colliding_molecule_reacts_before_it_leaves": {"r²SCAN+rVV10": [-20.3, -17.3, -15.1], "rev-vdW-DF2": [-20.9, -17.7, -15.5], "optB88-vdW": [-17.2, -14.8, -13.1], "HSE06-D3(BJ)": [-19.5, -16.6, -14.6], "ωB97M-V": [-18.0, -15.4, -13.6], "spread": [3.7, 2.9, 2.4]}, "log10_rate_per_site_per_second_if_it_were_the_only_reaction": {"r²SCAN+rVV10": [-16.1, -13.1, -11.0], "rev-vdW-DF2": [-16.7, -13.5, -11.4], "optB88-vdW": [-13.0, -10.6, -8.9], "HSE06-D3(BJ)": [-15.3, -12.4, -10.5], "ωB97M-V": [-13.8, -11.2, -9.4], "spread": [3.7, 2.9, 2.5]}}]}}, "run_times": ["annealing of the layer with the learned potential PET-MAD and D3(BJ), 2 runs (140 to 145 atoms): 490 to 502 s each on 16 vCPUs (AMD EPYC).", "search for the precursor's poses on the layer with the learned potential PET-MAD and D3(BJ), 2 runs (157 to 162 atoms): 854 to 993 s each on 16 vCPUs (AMD EPYC).", "search for the precursor's reaction in the layer with the learned potential PET-MAD and D3(BJ), 5 runs (157 to 162 atoms): 1,290 to 3,924 s each on 16 vCPUs (AMD EPYC, Intel Xeon).", "r²SCAN+rVV10 relaxation of a molecule in the DFT code, with the learned potential PET-MAD choosing the steps, 2 runs (2 to 17 atoms): 14 to 42 s each on 8 vCPUs (AMD EPYC).", "r²SCAN+rVV10 single point of a molecule in the DFT code, with a search for lower electronic states, 4 runs (2 to 17 atoms): 16 to 130 s each on 8 vCPUs (AMD EPYC, Intel Xeon).", "r²SCAN+rVV10 relaxation, with the learned potential PET-MAD choosing the steps, 16 runs (140 to 162 atoms): 30 to 739 s each on 16 vCPUs (AMD EPYC, Intel Xeon).", "anneals by molecular dynamics, and relaxations with a learned potential, and not DFT, 6 runs (157 to 162 atoms): 62 to 205 s each on one shared H100.", "r²SCAN+rVV10 single point, with a search for lower electronic states, 18 runs (140 to 162 atoms): 140 to 747 s each on 16 vCPUs (AMD EPYC, Intel Xeon).", "r²SCAN+rVV10 held relaxation, with the learned potential PET-MAD choosing the steps, 2 runs (157 to 162 atoms): 225 to 1,256 s each on 16 vCPUs (AMD EPYC, Intel Xeon).", "r²SCAN+rVV10 search for a saddle in the DFT code, with the learned potential PET-MAD choosing the steps, 5 runs (157 to 162 atoms): 105 to 2,055 s each on 16 vCPUs (AMD EPYC, Intel Xeon).", "rev-vdW-DF2 single point, with a search for lower electronic states, 3 runs (140 to 145 atoms): 76 to 532 s each on 16 vCPUs (AMD EPYC, Intel Xeon).", "optB88-vdW single point, with a search for lower electronic states, 3 runs (140 to 145 atoms): 68 to 129 s each on 16 vCPUs (AMD EPYC).", "HSE06-D3(BJ) single point, with a search for lower electronic states, 2 runs (140 to 145 atoms): 21 to 23 s each on one H200.", "ωB97M-V single point, with a search for lower electronic states (145 atoms): 51 s on one H100.", "rev-vdW-DF2 single point of a molecule in the DFT code, with a search for lower electronic states, 2 runs (2 to 17 atoms): 12 to 36 s each on 8 vCPUs (AMD EPYC).", "optB88-vdW single point of a molecule in the DFT code, with a search for lower electronic states, 2 runs (2 to 17 atoms): 10 to 38 s each on 8 vCPUs (AMD EPYC).", "HSE06-D3(BJ) single point of a molecule in the DFT code, with a search for lower electronic states (17 atoms): 16 s on one H200.", "ωB97M-V single point of a molecule in the DFT code, with a search for lower electronic states (17 atoms): 24 s on one H200.", "HSE06-D3(BJ) single point of a molecule in the DFT code, with a search for lower electronic states (2 atoms): 11 s on 8 vCPUs (AMD EPYC).", "ωB97M-V single point of a molecule in the DFT code, with a search for lower electronic states (2 atoms): 28 s on 8 vCPUs (AMD EPYC).", "rev-vdW-DF2 single points on 5 structures in the DFT code, with a search for lower electronic states (162 atoms): 379 s on 16 vCPUs (AMD EPYC).", "optB88-vdW single points on 5 structures in the DFT code, with a search for lower electronic states (162 atoms): 356 s on 16 vCPUs (AMD EPYC).", "HSE06-D3(BJ) single points on 5 structures in the DFT code, with a search for lower electronic states (162 atoms): 8,478 s on 16 vCPUs (Intel Xeon).", "ωB97M-V single points on 5 structures in the DFT code, with a search for lower electronic states (162 atoms): 17,956 s on 16 vCPUs (Intel Xeon).", "r²SCAN+rVV10 single points on 5 structures in the DFT code, with a search for lower electronic states (162 atoms): 4,609 s on 16 vCPUs (AMD EPYC).", "HSE06-D3(BJ) single point, with a search for lower electronic states (140 atoms): 436 s on 16 vCPUs (AMD EPYC).", "ωB97M-V single point, with a search for lower electronic states (140 atoms): 4,878 s on 16 vCPUs (Intel Xeon).", "ωB97M-V single point, with a search for lower electronic states (140 atoms): 54 s on one H200.", "rev-vdW-DF2 single points on 7 structures in the DFT code, with a search for lower electronic states (157 atoms): 1,672 s on 16 vCPUs (Intel Xeon).", "optB88-vdW single points on 7 structures in the DFT code, with a search for lower electronic states (157 atoms): 426 s on 16 vCPUs (AMD EPYC).", "HSE06-D3(BJ) single points on 7 structures in the DFT code, with a search for lower electronic states (157 atoms): 3,645 s on 16 vCPUs (AMD EPYC).", "ωB97M-V single points on 7 structures in the DFT code, with a search for lower electronic states (157 atoms): 22,307 s on 16 vCPUs (AMD EPYC).", "r²SCAN+rVV10 single points on 7 structures in the DFT code, with a search for lower electronic states (157 atoms): 10,970 s on 16 vCPUs (Intel Xeon)."]}